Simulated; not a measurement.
{"series": "Lone atoms going under Ni(100)", "what_changes": "the guest", "about": "These values are gathered from the members' own records, and the series may have further members that aren't given here. A pair of members is compared in the methods that have both. The methods disagree on it if two put it in opposite orders, each by more than any stated margin, and it's otherwise too close to tell if one is within that margin. Signs are counted likewise. A percentage is null where the mean size is within the margin. Agreement between methods doesn't show that they're right.", "quantities": [{"quantity": "the shallow state's energy over that on the face, in eV", "methods_and_checks": ["Plane-wave PAW DFT in VASP 6.6.1, with its usual datasets at 450 eV. rev-vdW-DF2 made the structures, from the proposals of the learned potential PET-MAD. RPBE, BEEF-vdW and r²SCAN+rVV10 are single points on those, with all lengths scaled to each one's own lattice. The face is an ideal one, in a small cell with no other defect, and energies are electronic unless they say otherwise. The shallow zone is the first 2 to 3 Å under the face, and the deep one the next as many. The values are for one atom going under, while any others stay on the face. Our check against measurements, mostly quoted ones, had only lone atoms in pure metals, with no halogen and only two on a lattice site. It added the interstitials' zero-point energies. For the deepest H's energy against the enthalpy of solution in the bulk, in 14 cases (H), rev-vdW-DF2 was off by a mean 0.11 eV (24% of their mean size), and by 21% in the changes between them, which met our mark. The first figure is 42% in RPBE, 52% in BEEF-vdW and 23% in r²SCAN+rVV10. For the face's state against the deepest, beside the enthalpy of segregation, in 15 cases (C, S, Si and H), rev-vdW-DF2 was off by a mean 0.29 eV (23% of their mean size), and by 56% in the changes between them, which missed our mark. The first figure is 25% in RPBE, 25% in BEEF-vdW and 30% in r²SCAN+rVV10. Those on a lattice site were off by 0.70 eV (50%) and 0.75 eV (79%), against measurements that we had marked beforehand as weak. For the barriers against measured ones, most of which are of diffusion in the bulk and were set beside the inner hop's, in 15 cases (C, H, N and O), rev-vdW-DF2 was off by a mean 0.24 eV (18% of their mean size), and by 34% in the changes between them, which missed our mark. The first figure is 17% in RPBE, 19% in BEEF-vdW and 19% in r²SCAN+rVV10."], "members": [{"member": "H", "rev-vdW-DF2": 0.7, "RPBE": 0.66, "BEEF-vdW": 0.66, "r²SCAN+rVV10": 0.85}, {"member": "B", "note": "The shallow state has one of the film's atoms 1.4 Å off its site, so its energy includes that rearrangement. The top before the deep state has a whole plane of the film shifted sideways by 0.3 Å, so its energy may depend on the slab's size.", "rev-vdW-DF2": 0.33, "RPBE": 0.27, "BEEF-vdW": 0.23, "r²SCAN+rVV10": 0.35}], "agreement": {"margin": 0.05, "all methods": {"on_each_member's_sign": {"agree": 2, "disagree": 0}, "on_each_pair's_order": {"agree": 1, "disagree": 0}}, "RPBE against rev-vdW-DF2": {"on_each_member's_sign": {"agree": 2, "disagree": 0}, "on_each_pair's_order": {"agree": 1, "disagree": 0}, "mean_difference": -0.05, "mean_absolute_difference_as_percent_of_the_mean_size": 9.7, "mean_absolute_difference_in_changes_between_members_as_percent_of_their_mean_size": 5.4}, "BEEF-vdW against rev-vdW-DF2": {"on_each_member's_sign": {"agree": 2, "disagree": 0}, "on_each_pair's_order": {"agree": 1, "disagree": 0}, "mean_difference": -0.07, "mean_absolute_difference_as_percent_of_the_mean_size": 13.6, "mean_absolute_difference_in_changes_between_members_as_percent_of_their_mean_size": 16.2}, "r²SCAN+rVV10 against rev-vdW-DF2": {"on_each_member's_sign": {"agree": 2, "disagree": 0}, "on_each_pair's_order": {"agree": 1, "disagree": 0}, "mean_difference": 0.085, "mean_absolute_difference_as_percent_of_the_mean_size": 16.5, "mean_absolute_difference_in_changes_between_members_as_percent_of_their_mean_size": 35.1}}}, {"quantity": "the deep state's energy over that on the face, in eV", "methods_and_checks": ["Plane-wave PAW DFT in VASP 6.6.1, with its usual datasets at 450 eV. rev-vdW-DF2 made the structures, from the proposals of the learned potential PET-MAD. RPBE, BEEF-vdW and r²SCAN+rVV10 are single points on those, with all lengths scaled to each one's own lattice. The face is an ideal one, in a small cell with no other defect, and energies are electronic unless they say otherwise. The shallow zone is the first 2 to 3 Å under the face, and the deep one the next as many. The values are for one atom going under, while any others stay on the face. Our check against measurements, mostly quoted ones, had only lone atoms in pure metals, with no halogen and only two on a lattice site. It added the interstitials' zero-point energies. For the deepest H's energy against the enthalpy of solution in the bulk, in 14 cases (H), rev-vdW-DF2 was off by a mean 0.11 eV (24% of their mean size), and by 21% in the changes between them, which met our mark. The first figure is 42% in RPBE, 52% in BEEF-vdW and 23% in r²SCAN+rVV10. For the face's state against the deepest, beside the enthalpy of segregation, in 15 cases (C, S, Si and H), rev-vdW-DF2 was off by a mean 0.29 eV (23% of their mean size), and by 56% in the changes between them, which missed our mark. The first figure is 25% in RPBE, 25% in BEEF-vdW and 30% in r²SCAN+rVV10. Those on a lattice site were off by 0.70 eV (50%) and 0.75 eV (79%), against measurements that we had marked beforehand as weak. For the barriers against measured ones, most of which are of diffusion in the bulk and were set beside the inner hop's, in 15 cases (C, H, N and O), rev-vdW-DF2 was off by a mean 0.24 eV (18% of their mean size), and by 34% in the changes between them, which missed our mark. The first figure is 17% in RPBE, 19% in BEEF-vdW and 19% in r²SCAN+rVV10."], "members": [{"member": "H", "rev-vdW-DF2": 0.59, "RPBE": 0.55, "BEEF-vdW": 0.56, "r²SCAN+rVV10": 0.72}, {"member": "B", "note": "The shallow state has one of the film's atoms 1.4 Å off its site, so its energy includes that rearrangement. The top before the deep state has a whole plane of the film shifted sideways by 0.3 Å, so its energy may depend on the slab's size.", "rev-vdW-DF2": 0.84, "RPBE": 0.77, "BEEF-vdW": 0.73, "r²SCAN+rVV10": 1.14}, {"member": "O", "rev-vdW-DF2": 3.01, "RPBE": 2.99, "BEEF-vdW": 2.94, "r²SCAN+rVV10": 3.3}, {"member": "F", "rev-vdW-DF2": 4.53, "RPBE": 4.48, "BEEF-vdW": 4.4, "r²SCAN+rVV10": 4.49}, {"member": "Si", "note": "The deep state isn't the lowest that was found. A structure with one of the film's atoms moved by over 1.5 Å lies 2.83 eV lower, in rev-vdW-DF2 on the structures' mesh, and such structures weren't sought for themselves.", "rev-vdW-DF2": 3.2, "RPBE": 2.83, "BEEF-vdW": 2.86, "r²SCAN+rVV10": 3.67}, {"member": "P", "rev-vdW-DF2": 3.45, "RPBE": 3.18, "BEEF-vdW": 3.19, "r²SCAN+rVV10": 3.97}, {"member": "S", "note": "The deep state has one of the film's atoms 1.4 Å off its site, so its energy includes that rearrangement. The top before the deep state is mainly a motion of other atoms than the one that goes in, so its prefactors are rough.", "rev-vdW-DF2": 4.06, "RPBE": 3.99, "BEEF-vdW": 3.98, "r²SCAN+rVV10": 4.39}], "agreement": {"margin": 0.05, "all methods": {"on_each_member's_sign": {"agree": 7, "disagree": 0}, "on_each_pair's_order": {"agree": 20, "disagree": 1}}, "RPBE against rev-vdW-DF2": {"on_each_member's_sign": {"agree": 7, "disagree": 0}, "on_each_pair's_order": {"agree": 20, "disagree": 1}, "mean_difference": -0.127, "mean_absolute_difference_as_percent_of_the_mean_size": 4.5, "mean_absolute_difference_in_changes_between_members_as_percent_of_their_mean_size": 8.2}, "BEEF-vdW against rev-vdW-DF2": {"on_each_member's_sign": {"agree": 7, "disagree": 0}, "on_each_pair's_order": {"agree": 20, "disagree": 1}, "mean_difference": -0.146, "mean_absolute_difference_as_percent_of_the_mean_size": 5.2, "mean_absolute_difference_in_changes_between_members_as_percent_of_their_mean_size": 7.3}, "r²SCAN+rVV10 against rev-vdW-DF2": {"on_each_member's_sign": {"agree": 7, "disagree": 0}, "on_each_pair's_order": {"agree": 21, "disagree": 0}, "mean_difference": 0.286, "mean_absolute_difference_as_percent_of_the_mean_size": 10.6, "mean_absolute_difference_in_changes_between_members_as_percent_of_their_mean_size": 12.8}}}, {"quantity": "the barrier from the face to the shallow state, in eV", "methods_and_checks": ["Plane-wave PAW DFT in VASP 6.6.1, with its usual datasets at 450 eV. rev-vdW-DF2 made the structures, from the proposals of the learned potential PET-MAD. RPBE, BEEF-vdW and r²SCAN+rVV10 are single points on those, with all lengths scaled to each one's own lattice. The face is an ideal one, in a small cell with no other defect, and energies are electronic unless they say otherwise. The shallow zone is the first 2 to 3 Å under the face, and the deep one the next as many. The values are for one atom going under, while any others stay on the face. Our check against measurements, mostly quoted ones, had only lone atoms in pure metals, with no halogen and only two on a lattice site. It added the interstitials' zero-point energies. For the deepest H's energy against the enthalpy of solution in the bulk, in 14 cases (H), rev-vdW-DF2 was off by a mean 0.11 eV (24% of their mean size), and by 21% in the changes between them, which met our mark. The first figure is 42% in RPBE, 52% in BEEF-vdW and 23% in r²SCAN+rVV10. For the face's state against the deepest, beside the enthalpy of segregation, in 15 cases (C, S, Si and H), rev-vdW-DF2 was off by a mean 0.29 eV (23% of their mean size), and by 56% in the changes between them, which missed our mark. The first figure is 25% in RPBE, 25% in BEEF-vdW and 30% in r²SCAN+rVV10. Those on a lattice site were off by 0.70 eV (50%) and 0.75 eV (79%), against measurements that we had marked beforehand as weak. For the barriers against measured ones, most of which are of diffusion in the bulk and were set beside the inner hop's, in 15 cases (C, H, N and O), rev-vdW-DF2 was off by a mean 0.24 eV (18% of their mean size), and by 34% in the changes between them, which missed our mark. The first figure is 17% in RPBE, 19% in BEEF-vdW and 19% in r²SCAN+rVV10."], "members": [{"member": "H", "rev-vdW-DF2": 1.02, "RPBE": 0.98, "BEEF-vdW": 0.97, "r²SCAN+rVV10": 1.2}, {"member": "B", "note": "The shallow state has one of the film's atoms 1.4 Å off its site, so its energy includes that rearrangement. The top before the deep state has a whole plane of the film shifted sideways by 0.3 Å, so its energy may depend on the slab's size.", "rev-vdW-DF2": 0.85, "RPBE": 0.84, "BEEF-vdW": 0.8, "r²SCAN+rVV10": 1.01}], "agreement": {"margin": 0.05, "all methods": {"on_each_member's_sign": {"agree": 2, "disagree": 0}, "on_each_pair's_order": {"agree": 1, "disagree": 0}}, "RPBE against rev-vdW-DF2": {"on_each_member's_sign": {"agree": 2, "disagree": 0}, "on_each_pair's_order": {"agree": 1, "disagree": 0}, "mean_difference": -0.025, "mean_absolute_difference_as_percent_of_the_mean_size": 2.7, "mean_absolute_difference_in_changes_between_members_as_percent_of_their_mean_size": 17.6}, "BEEF-vdW against rev-vdW-DF2": {"on_each_member's_sign": {"agree": 2, "disagree": 0}, "on_each_pair's_order": {"agree": 1, "disagree": 0}, "mean_difference": -0.05, "mean_absolute_difference_as_percent_of_the_mean_size": 5.3, "mean_absolute_difference_in_changes_between_members_as_percent_of_their_mean_size": 0.0}, "r²SCAN+rVV10 against rev-vdW-DF2": {"on_each_member's_sign": {"agree": 2, "disagree": 0}, "on_each_pair's_order": {"agree": 1, "disagree": 0}, "mean_difference": 0.17, "mean_absolute_difference_as_percent_of_the_mean_size": 18.2, "mean_absolute_difference_in_changes_between_members_as_percent_of_their_mean_size": 11.8}}}, {"quantity": "the barrier from the face to the deep state, in eV", "methods_and_checks": ["Plane-wave PAW DFT in VASP 6.6.1, with its usual datasets at 450 eV. rev-vdW-DF2 made the structures, from the proposals of the learned potential PET-MAD. RPBE, BEEF-vdW and r²SCAN+rVV10 are single points on those, with all lengths scaled to each one's own lattice. The face is an ideal one, in a small cell with no other defect, and energies are electronic unless they say otherwise. The shallow zone is the first 2 to 3 Å under the face, and the deep one the next as many. The values are for one atom going under, while any others stay on the face. Our check against measurements, mostly quoted ones, had only lone atoms in pure metals, with no halogen and only two on a lattice site. It added the interstitials' zero-point energies. For the deepest H's energy against the enthalpy of solution in the bulk, in 14 cases (H), rev-vdW-DF2 was off by a mean 0.11 eV (24% of their mean size), and by 21% in the changes between them, which met our mark. The first figure is 42% in RPBE, 52% in BEEF-vdW and 23% in r²SCAN+rVV10. For the face's state against the deepest, beside the enthalpy of segregation, in 15 cases (C, S, Si and H), rev-vdW-DF2 was off by a mean 0.29 eV (23% of their mean size), and by 56% in the changes between them, which missed our mark. The first figure is 25% in RPBE, 25% in BEEF-vdW and 30% in r²SCAN+rVV10. Those on a lattice site were off by 0.70 eV (50%) and 0.75 eV (79%), against measurements that we had marked beforehand as weak. For the barriers against measured ones, most of which are of diffusion in the bulk and were set beside the inner hop's, in 15 cases (C, H, N and O), rev-vdW-DF2 was off by a mean 0.24 eV (18% of their mean size), and by 34% in the changes between them, which missed our mark. The first figure is 17% in RPBE, 19% in BEEF-vdW and 19% in r²SCAN+rVV10."], "members": [{"member": "Si", "note": "The deep state isn't the lowest that was found. A structure with one of the film's atoms moved by over 1.5 Å lies 2.83 eV lower, in rev-vdW-DF2 on the structures' mesh, and such structures weren't sought for themselves.", "rev-vdW-DF2": 3.32, "RPBE": 2.95, "BEEF-vdW": 2.98, "r²SCAN+rVV10": 3.82}, {"member": "S", "note": "The deep state has one of the film's atoms 1.4 Å off its site, so its energy includes that rearrangement. The top before the deep state is mainly a motion of other atoms than the one that goes in, so its prefactors are rough.", "rev-vdW-DF2": 4.07, "RPBE": 4.0, "BEEF-vdW": 3.98, "r²SCAN+rVV10": 4.39}], "agreement": {"margin": 0.05, "all methods": {"on_each_member's_sign": {"agree": 2, "disagree": 0}, "on_each_pair's_order": {"agree": 1, "disagree": 0}}, "RPBE against rev-vdW-DF2": {"on_each_member's_sign": {"agree": 2, "disagree": 0}, "on_each_pair's_order": {"agree": 1, "disagree": 0}, "mean_difference": -0.22, "mean_absolute_difference_as_percent_of_the_mean_size": 6.0, "mean_absolute_difference_in_changes_between_members_as_percent_of_their_mean_size": 40.0}, "BEEF-vdW against rev-vdW-DF2": {"on_each_member's_sign": {"agree": 2, "disagree": 0}, "on_each_pair's_order": {"agree": 1, "disagree": 0}, "mean_difference": -0.215, "mean_absolute_difference_as_percent_of_the_mean_size": 5.8, "mean_absolute_difference_in_changes_between_members_as_percent_of_their_mean_size": 33.3}, "r²SCAN+rVV10 against rev-vdW-DF2": {"on_each_member's_sign": {"agree": 2, "disagree": 0}, "on_each_pair's_order": {"agree": 1, "disagree": 0}, "mean_difference": 0.41, "mean_absolute_difference_as_percent_of_the_mean_size": 11.1, "mean_absolute_difference_in_changes_between_members_as_percent_of_their_mean_size": 24.0}}}]}